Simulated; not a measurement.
{"formula": "Mg5Pd6Si", "space_group": "Cmmm", "property": "plasma frequency and Fermi velocity", "method": {"name": "r²SCAN", "program": "The DFT code and BoltzTraP2 26.3.1", "known_error": "In our tests on 28 metals, its plasma frequencies missed the measured ones by 13% in the median and were mostly too high, most of all in the magnets Fe and FeSn, at 1.7 and 2.6 times the measured."}, "notes": ["BoltzTraP2 interpolated the bands from 10256 irreducible k-points. The sums over the Fermi surface are at 300 K, without spin–orbit coupling. The plasma frequency is Drude's, unscreened. All electrons are taken to have one mean free path λ, which isn't calculated. Correlations that make electrons heavier are left out."], "structure": {"cell": {"a": 4.459, "b": 13.365, "c": 6.158}, "sites": [["Mg", "2a", 0, 0, 0], ["Mg", "4i", 0, 0.3305, 0], ["Mg", "4j", 0, 0.3287, 0.5], ["Pd", "4l", 0, 0.5, 0.2667], ["Pd", "8n", 0, 0.1563, 0.2605], ["Si", "2d", 0, 0, 0.5]], "relaxed_in": "r²SCAN", "starting_structure": "a calculated one from the Alexandria database"}, "values": {"plasma_frequency_eV": 6.24, "rms_fermi_velocity_1e5_m_per_s": 7.81, "resistivity_times_mean_free_path_1e-16_ohm_m2": 10.4, "lowest_plasma_frequency_eV": 5.57, "highest_plasma_frequency_eV": 6.6, "resistivity_times_mean_free_path_along_best_axis_1e-16_ohm_m2": 9.52, "resistivity_times_mean_free_path_along_worst_axis_1e-16_ohm_m2": 11.5}, "ground_state": {"method": "r²SCAN", "program": "dft", "energy_above_hull_meV_per_atom": 10, "magnetic_order": "none"}, "notes_on_the_results": {"notes": ["The plasma frequency is 6.60 eV along a, 6.49 along b and 5.57 along c, with a root mean square of 6.24. On their own k-mesh, these sums have 0.37 states per eV and atom at the Fermi level.", "The resistivity times λ is 9.52 × 10⁻¹⁶ Ω m² along a, 10.4 along b and 11.5 along c, with a harmonic mean of 10.4."]}, "run_times": {"this_property": ["r²SCAN single point with band energies, 24 runs (12 atoms, 270 k-points): from 11 s (bands at 83 k-points) to 29 s (bands at 925 k-points) on 16 vCPUs (AMD EPYC), summing to 8.4 min.", "BoltzTraP2, band interpolation and Boltzmann transport, 4 runs (12 atoms, 7 bands): from 15 s (83 irreducible k-points) to 29 s (1,296 irreducible k-points) on 4 vCPUs (AMD EPYC), summing to 82 s.", "BoltzTraP2, band interpolation and Boltzmann transport, 2 runs (12 atoms, 7 bands): 52 s (3,702 irreducible k-points) and 6.0 min (10,256 irreducible k-points) on 32 vCPUs.", "Together these used 6.0 vCPU-hours."]}}